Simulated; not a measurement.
{"formula": "Cs3CuSn4", "space_group": "Pmmn", "property": "Bader charges", "method": {"name": "r²SCAN, with Bader's analysis of the density", "program": "our DFT code", "known_error": "In our tests on over 100 crystals, our DFT code's and VASP's mean charges of an element differed by 0.01 e in the median, and by about 0.3 e at most, in perchlorates, where our DFT code's match a calculation with all the electrons."}, "notes": ["A Bader charge is not an oxidation state: in a salt it's usually smaller, and in an alloy it also counts how the atoms share the space.", "Our own script averages the atoms' charges, and gives any maximum of the density on a bond between two like atoms of a non-metal or metalloid to those atoms.", "The values leave out spin–orbit coupling.", "The remaining notes are on the crystal's structure and ground state.", "In an intermetallic compound, boride, carbide or silicide of a transition metal, the gap in r²SCAN can be too wide as well as too narrow."], "structure": {"origin_choice": 2, "cell": {"a": 7.633, "b": 13.995, "c": 6.437}, "sites": [["Cs", "2a", 0.25, 0.25, 0.0426], ["Cs", "4e", 0.25, 0.0127, 0.6562], ["Cu", "2b", 0.25, 0.75, 0.811], ["Sn", "4e", 0.25, 0.6423, 0.1534], ["Sn", "4f", 0.5522, 0.25, 0.5314]], "relaxed_in": "r²SCAN", "starting_structure": "a calculated one from the Alexandria database"}, "values": {"mean_charges_e": {"Cs": 0.73, "Cu": -0.29, "Sn": -0.47}, "mean_basin_volumes_Å3": {"Cs": 43.7, "Cu": 23.0, "Sn": 45.6}}, "ground_state": {"method": "r²SCAN", "program": "our DFT code", "energy_above_hull_meV_per_atom": 8, "magnetic_order": "none"}, "notes_on_the_results": {"notes": ["The basins leave out 2% of the cell, where the density is under 0.001 electrons per bohr³."]}, "run_times": {"this_property": ["Our DFT code, r²SCAN single point with Bader charges (16 atoms, 60 k-points): 71 s on 4 vCPUs (Intel Xeon)."]}}